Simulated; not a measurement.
{"formula": "Ca3BN3", "space_group": "P4/mmm", "property": "point defect", "of": {"defect": "Si on B's site"}, "method": {"name": "r²SCAN supercell at one k-point, searched from several starting structures in PBEsol, corrected for its size, and set against HSE06's band edges", "program": "VASP 6.6.1, with our DFT code for the band edges and the permittivity, and pydefect 0.10.1 for the correction", "known_error": "Twenty donors' levels were 0.15 eV from measured ones on average, but the seven deeper than 0.1 eV were 0.4 off and the worst 1.4; formation energies were 0.5 eV off for Schottky and Frenkel pairs, nearly all in halides, and a like calculation of neutral oxygen vacancies was 0.8 eV off."}, "notes": ["Charges from +1 to −3 were calculated, in a supercell of 56 atoms whose images lie 10.0 Å apart. There, at one mean-value k-point, away from Γ, VASP relaxed 13 defect structures with PBEsol, and then, with r²SCAN, the best at each charge that the defect held. A relaxation stops, often at its first step in the second functional, once it is predicted to gain under 4 meV more in the first or 8 meV in the second, and that gain is counted. One that runs out of steps may have up to 50 meV left. The size correction (after Kumagai and Oba) uses a static permittivity of 14.7 to 16.2 by axis."], "caution": "Some of these results are doubtful; see the notes after them.", "values": {"host_band_gap_eV": 1.33, "stable_charges": null, "transition_levels": [{"charges": "0/-1", "above_valence_band_eV": null, "below_conduction_band_eV": null}, {"charges": "-1/-2", "above_valence_band_eV": 1.33, "below_conduction_band_eV": 0.0}], "formation_energy_with_fermi_level_at_valence_band_top_eV": {"0": null, "-1": 2.8, "-2": 4.13, "-3": 5.96}, "formation_energy_with_fermi_level_in_mid_gap_eV": null, "growth_for_these_energies": {"favours_the_defect": "most", "chemical_potentials_from_elements_at_0_K_eV": {"Si": -1.29, "B": -1.32}, "in_equilibrium_with": ["solid Ca₂N from the Materials Project", "solid Ca₂Si from the Materials Project", "solid Ca₅Si₂N₆ from the Materials Project"]}, "unpaired_electrons": {"-1": 0, "-2": 1}}, "structure": {"cell": {"a": 3.548, "c": 8.108}, "sites": [["Ca", "1a", 0, 0, 0], ["Ca", "2h", 0.5, 0.5, 0.2771], ["B", "1b", 0, 0, 0.5], ["N", "1c", 0.5, 0.5, 0], ["N", "2g", 0, 0, 0.334]], "relaxed_in": "r²SCAN", "starting_structure": "a measured one from the Crystallography Open Database"}, "ground_state": {"method": "r²SCAN", "program": "our DFT code", "energy_above_hull_meV_per_atom": 0, "magnetic_order": "none"}, "notes_on_the_results": {"notes": ["Aligned by the mean electrostatic potential, HSE06's valence-band top lies 0.38 eV below r²SCAN's, and its conduction-band bottom 0.08 eV above r²SCAN's, whose gap is 0.87 eV with the supercell's settings. Unless it is said below, a deep level stays put while those edges move, so its depth changes by that edge's shift.", "At a charge of −1, it has 2 N at 1.66 Å, where B had 2 N at 1.35 Å, and lies 0.5 Å off the site. At a charge of −2, with one unpaired electron and 61% of the atoms' spin on one Si, two N and two Ca, it has 2 N at 1.71 Å, where B had 2 N at 1.35 Å, and lies 0.5 Å off the site.", "That near the conduction-band bottom, and at so high a charge, (−1/−2) may not lie in the gap at all, given the error of the correction for the cell's size.", "By a count of its electrons it could be a donor, but no run at a positive charge gave a state that is counted. r²SCAN's valence band lies above HSE06's, and may cover a donor level. So any level near that band may be wrong, and a positive charge may be stable. The hole at a charge of 0 may then be deep, so that charge's energy and levels aren't settled. That charge may be the lowest in mid-gap, so the energy there isn't settled.", "These numbers aren't settled, and are only for information. The charges that came out stable are 0, −1 and −2. With the Fermi level at the valence-band top, the formation energy came out at 2.75 eV at a charge of 0. Counted from the valence-band top, the runs put the level (0/−1) at 0.05 eV. In mid-gap the formation energy came out at 2.14 eV.", "N₂ is taken as no richer than at 1000 K and 1 bar, and all else is at 0 K. The supercell's shape and volume were held, and the strain around this Si reaches its images, so the formation energies may be too high or too low.", "At a charge of −3, where it isn't stable, the last carriers may be the band's own, which only so small a cell holds near the defect. The level (−1/−2) lies inside r²SCAN's own conduction band, and would leave the gap if it moved with that edge to HSE06's. Only the nearest neighbours are listed, so longer bonds may be left out.", "The remaining notes are on the crystal's structure and ground state.", "At its size, the gap in r²SCAN is typically 20 to 40% too narrow, by our tests, and can be under half the real one."]}, "run_times": {"this_property": ["Our DFT code, r²SCAN single point (7 atoms, 100 k-points): 6 s on 4 vCPUs (AMD EPYC).", "Our DFT code, HSE06 single point (7 atoms, 144 k-points): 15 s on 16 vCPUs (AMD EPYC).", "Our DFT code, r²SCAN single point with band energies (7 atoms, 216 k-points, bands at 4 k-points): 6 s on 4 vCPUs (AMD EPYC).", "Our DFT code, r²SCAN DFPT Γ-point phonons, permittivity and Born charges with their ground state (7 atoms, 216 k-points, further k-points of its own for the field's response): 26 s on 16 vCPUs (AMD EPYC).", "pydefect, finite-size charge corrections, 14 runs: 2 to 3 s each on 4 vCPUs (AMD EPYC), summing to 35 s.", "Its runs, timed or not, include those on the perfect crystal, and any on an element, but not those behind its hull of competing phases."]}}